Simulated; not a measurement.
{"formula": "BiTa3O9", "space_group": "P2_1/m", "property": "phonon spectrum", "method": {"name": "harmonic phonons by finite displacements in r²SCAN", "program": "Our DFT code for the forces and phonopy 4.13 for the interpolation, with our own scripts for the force constants and sums", "known_error": "In our tests of r²SCAN, 11 of 136 crystals with a measured structure had an imaginary mode, and in 7 crystals whose lowest mode was at 20i to 73i cm⁻¹, VASP's lay within 9 cm⁻¹ of it."}, "notes": ["The force constants are from frozen waves at 8 distinct wavevectors, on a superlattice that is at least 10 Å across.", "The LO–TO splitting is from Born charges and ε∞ found by perturbation theory in our DFT code with r²SCAN.", "The zone's boundary is listed only where a wave doubles the cell.", "The dispersion's lines are in the reciprocal axes of the conventional cell, and run from Γ up to the wave that doubles the primitive cell. A point with * is interpolated, which is least sure for the lowest branches, and can make a real mode imaginary. At ζ = 0 the longitudinal modes have their shift for that direction.", "A negative frequency is an imaginary one.", "Wavevectors q are in the reciprocal axes of the conventional cell.", "The vibrations are calculated without spin–orbit coupling, which can shift them with such heavy atoms.", "The remaining notes are on the crystal's structure and ground state.", "With spin–orbit coupling a gap in r²SCAN is usually too narrow, so it needn't be nearer the real one than the gap without."], "caution": "Some of these results are doubtful; see the notes after them.", "values": {"has_imaginary_modes": true, "most_imaginary_frequency_cm-1": -64, "most_imaginary_at": "Γ", "highest_frequency_cm-1": 961, "optical_frequencies_at_gamma_cm-1": [-64, -25, 49, 58, 63, 71, 73, 86, 88, 100, 114, 135, 141, 148, 149, 167, 167, 168, 186, 188, 197, 197, 209, 212, 224, 227, 241, 244, 247, 267, 281, 284, 291, 296, 302, 306, 311, 315, 318, 334, 339, 340, 352, 356, 360, 361, 366, 374, 407, 411, 425, 436, 439, 446, 447, 449, 457, 469, 474, 520, 535, 573, 575, 592, 611, 619, 626, 664, 678, 697, 817, 859, 871, 940, 961], "frequencies_at_zone_boundary_cm-1": {"q = (0, 0, 1/2)": [-55, 18, 43, 55, 56, 60, 65, 66, 71, 72, 77, 102, 110, 119, 123, 126, 148, 154, 155, 167, 168, 187, 188, 202, 212, 216, 220, 221, 224, 242, 261, 261, 276, 279, 282, 295, 297, 304, 309, 310, 332, 334, 338, 339, 346, 348, 353, 355, 377, 380, 398, 410, 421, 426, 434, 437, 442, 454, 463, 472, 474, 504, 515, 571, 579, 583, 601, 621, 624, 633, 676, 683, 694, 849, 885, 910, 940, 959], "q = (1/2, 0, 1/2)": [-54, -5, 18, 31, 55, 59, 64, 73, 74, 75, 90, 110, 115, 124, 132, 136, 140, 155, 172, 173, 181, 188, 189, 190, 195, 212, 227, 230, 241, 244, 250, 262, 262, 262, 268, 293, 298, 300, 302, 310, 322, 323, 339, 342, 350, 353, 360, 366, 376, 376, 386, 387, 407, 417, 426, 444, 446, 452, 466, 474, 477, 486, 521, 570, 571, 574, 584, 595, 627, 644, 680, 693, 792, 813, 869, 874, 941, 958], "q = (1/2, 0, 0)": [-54, 10, 40, 44, 47, 67, 70, 71, 71, 73, 76, 105, 111, 116, 125, 142, 150, 161, 163, 177, 180, 189, 191, 198, 198, 201, 221, 234, 238, 242, 257, 264, 276, 278, 278, 278, 280, 293, 309, 310, 315, 319, 346, 347, 355, 357, 360, 372, 377, 385, 387, 399, 416, 417, 434, 439, 441, 463, 464, 466, 469, 494, 518, 560, 570, 577, 585, 587, 630, 643, 684, 690, 786, 827, 864, 883, 944, 956], "q = (1/2, 1/2, 1/2)": [17, 17, 53, 53, 62, 62, 73, 73, 106, 106, 123, 123, 139, 139, 144, 144, 150, 150, 170, 170, 172, 172, 191, 191, 205, 205, 237, 237, 246, 246, 250, 250, 264, 264, 282, 282, 306, 306, 321, 321, 328, 328, 338, 338, 350, 350, 361, 361, 384, 384, 389, 389, 395, 395, 425, 425, 450, 450, 466, 466, 516, 516, 563, 563, 592, 592, 601, 601, 643, 643, 670, 670, 838, 838, 842, 842, 948, 948], "q = (1/2, 1/2, 0)": [27, 27, 46, 46, 61, 61, 74, 74, 106, 106, 119, 119, 128, 128, 141, 141, 163, 163, 167, 167, 169, 169, 187, 187, 214, 214, 236, 236, 242, 242, 252, 252, 270, 270, 282, 282, 300, 300, 321, 321, 331, 331, 337, 337, 361, 361, 376, 376, 380, 380, 390, 390, 393, 393, 426, 426, 453, 453, 460, 460, 520, 520, 557, 557, 592, 592, 601, 601, 637, 637, 673, 673, 828, 828, 858, 858, 947, 947], "q = (0, 1/2, 0)": [37, 37, 43, 43, 64, 64, 74, 74, 92, 92, 135, 135, 141, 141, 149, 149, 160, 160, 166, 166, 174, 174, 180, 180, 212, 212, 227, 227, 234, 234, 253, 253, 265, 265, 283, 283, 294, 294, 300, 300, 323, 323, 334, 334, 365, 365, 369, 369, 379, 379, 410, 410, 417, 417, 428, 428, 439, 439, 464, 464, 501, 501, 569, 569, 591, 591, 597, 597, 656, 656, 675, 675, 832, 832, 848, 848, 949, 949], "q = (0, 1/2, 1/2)": [42, 42, 45, 45, 64, 64, 74, 74, 109, 109, 128, 128, 136, 136, 144, 144, 153, 153, 160, 160, 174, 174, 187, 187, 222, 222, 229, 229, 240, 240, 257, 257, 265, 265, 276, 276, 300, 300, 302, 302, 326, 326, 329, 329, 338, 338, 376, 376, 391, 391, 403, 403, 422, 422, 434, 434, 452, 452, 464, 464, 506, 506, 567, 567, 583, 583, 598, 598, 660, 660, 675, 675, 796, 796, 884, 884, 947, 947]}, "dispersion_cm-1": {"(ζ, 0, 0)": {"ζ = 0": [-64, -25, 0, 0, 0, 58, 63, 71, 71, 73, 88, 100, 114, 114, 135, 148, 148, 165, 167, 168, 186, 189, 197, 197, 197, 209, 212, 224, 236, 241, 247, 266, 267, 281, 284, 293, 296, 306, 311, 314, 318, 334, 335, 339, 352, 354, 360, 361, 366, 374, 407, 411, 424, 427, 436, 439, 446, 447, 449, 469, 474, 485, 520, 546, 573, 575, 592, 611, 619, 664, 678, 697, 737, 859, 871, 881, 940, 961], "ζ = 1/4*": [-56, -11, 41, 50, 51, 61, 63, 71, 74, 79, 80, 97, 109, 113, 126, 135, 151, 164, 175, 176, 181, 187, 191, 194, 202, 207, 216, 228, 232, 242, 250, 261, 273, 276, 287, 291, 297, 301, 310, 313, 316, 325, 340, 343, 347, 350, 363, 367, 372, 373, 399, 402, 420, 428, 434, 438, 442, 455, 457, 468, 471, 491, 518, 551, 571, 581, 586, 594, 626, 652, 682, 693, 763, 854, 862, 874, 944, 960], "ζ = 1/2": [-54, 10, 40, 44, 47, 67, 70, 71, 71, 73, 76, 105, 111, 116, 125, 142, 150, 161, 163, 177, 180, 189, 191, 198, 198, 201, 221, 234, 238, 242, 257, 264, 276, 278, 278, 278, 280, 293, 309, 310, 315, 319, 346, 347, 355, 357, 360, 372, 377, 385, 387, 399, 416, 417, 434, 439, 441, 463, 464, 466, 469, 494, 518, 560, 570, 577, 585, 587, 630, 643, 684, 690, 786, 827, 864, 883, 944, 956]}, "(0, ζ, 0)": {"ζ = 0": [-40, 0, 0, 0, 49, 58, 62, 66, 71, 73, 86, 90, 100, 135, 141, 148, 149, 167, 167, 168, 185, 186, 189, 197, 209, 212, 212, 227, 241, 244, 247, 267, 272, 284, 291, 296, 299, 302, 306, 315, 318, 334, 335, 340, 352, 356, 359, 361, 366, 374, 397, 407, 411, 425, 436, 439, 446, 447, 457, 460, 474, 516, 520, 535, 573, 588, 611, 619, 626, 664, 677, 697, 799, 817, 859, 873, 940, 961], "ζ = 1/4*": [25, 26, 44, 50, 55, 55, 66, 75, 79, 91, 95, 109, 120, 136, 142, 148, 154, 163, 166, 171, 177, 186, 189, 191, 208, 213, 225, 226, 234, 234, 256, 260, 266, 273, 287, 289, 298, 300, 303, 307, 326, 326, 338, 339, 350, 358, 361, 372, 374, 383, 398, 406, 414, 425, 431, 437, 441, 445, 456, 471, 476, 521, 540, 544, 585, 588, 601, 616, 634, 663, 674, 690, 811, 824, 854, 866, 941, 959], "ζ = 1/2": [37, 37, 43, 43, 64, 64, 74, 74, 92, 92, 135, 135, 141, 141, 149, 149, 160, 160, 166, 166, 174, 174, 180, 180, 212, 212, 227, 227, 234, 234, 253, 253, 265, 265, 283, 283, 294, 294, 300, 300, 323, 323, 334, 334, 365, 365, 369, 369, 379, 379, 410, 410, 417, 417, 428, 428, 439, 439, 464, 464, 501, 501, 569, 569, 591, 591, 597, 597, 656, 656, 675, 675, 832, 832, 848, 848, 949, 949]}, "(0, 0, ζ)": {"ζ = 0": [-64, -25, 0, 0, 0, 53, 58, 63, 71, 73, 88, 90, 100, 114, 135, 142, 148, 152, 167, 168, 175, 186, 189, 197, 207, 209, 223, 224, 241, 242, 247, 267, 281, 284, 284, 293, 296, 304, 306, 311, 318, 334, 339, 339, 351, 352, 360, 361, 363, 374, 396, 407, 411, 429, 436, 439, 446, 447, 449, 469, 474, 504, 520, 573, 575, 592, 600, 611, 619, 658, 664, 678, 697, 859, 871, 910, 940, 961], "ζ = 1/4*": [-58, -10, 32, 35, 42, 56, 63, 68, 72, 73, 79, 93, 102, 115, 118, 142, 148, 155, 167, 170, 175, 176, 189, 205, 210, 213, 221, 222, 225, 247, 262, 263, 267, 279, 286, 293, 298, 303, 309, 313, 326, 335, 338, 338, 349, 351, 357, 358, 370, 375, 399, 412, 413, 429, 433, 436, 445, 452, 457, 470, 474, 504, 518, 571, 577, 588, 600, 615, 620, 645, 672, 680, 696, 853, 879, 910, 940, 960], "ζ = 1/2": [-55, 18, 43, 55, 56, 60, 65, 66, 71, 72, 77, 102, 110, 119, 123, 126, 148, 154, 155, 167, 168, 187, 188, 202, 212, 216, 220, 221, 224, 242, 261, 261, 276, 279, 282, 295, 297, 304, 309, 310, 332, 334, 338, 339, 346, 348, 353, 355, 377, 380, 398, 410, 421, 426, 434, 437, 442, 454, 463, 472, 474, 504, 515, 571, 579, 583, 601, 621, 624, 633, 676, 683, 694, 849, 885, 910, 940, 959]}}, "density_of_states": {"bin_width_cm-1": 50, "percent_of_modes": [4, 9, 8, 10, 8, 9, 10, 8, 7, 5, 2, 5, 3, 4, 0, 1, 2, 2, 1, 1], "percent_imaginary": 0.4}, "mean_frequency_cm-1": null, "zero_point_energy_meV_per_atom": null, "vibrational_entropy_J_per_K_mol_atoms": null, "isochoric_heat_capacity_J_per_K_mol_atoms": null}, "structure": {"cell": {"a": 5.393, "b": 7.545, "c": 8.25, "beta": 92.55}, "sites": [["Bi", "2e", 0.0409, 0.25, 0.438], ["Ta", "2a", 0, 0, 0], ["Ta", "4f", 0.4729, 0.0062, 0.6995], ["O", "2e", 0.087, 0.25, 0.9838], ["O", "2e", 0.3518, 0.25, 0.6601], ["O", "2e", 0.435, 0.25, 0.3122], ["O", "4f", 0.1573, 0.5563, 0.789], ["O", "4f", 0.2664, 0.537, 0.4681], ["O", "4f", 0.3176, 0.55, 0.1228]], "relaxed_in": "r²SCAN", "starting_structure": "a calculated one from the Alexandria database"}, "ground_state": {"method": "r²SCAN", "program": "our DFT code", "energy_above_hull_meV_per_atom": 11, "magnetic_order": "none"}, "notes_on_the_results": {"notes": ["There are imaginary modes at 4 of the 8 wavevectors that were calculated. The lowest calculated mode is 64i cm⁻¹ at Γ. It has 79% of its kinetic energy on Ta and 19% on O, and moves the atoms mostly along b. Ta moves furthest. So the crystal would distort at 0 K, unless zero-point motion prevents it. Heat can make such a structure stable, which harmonic phonons can't show.", "The optical frequencies at Γ are without the shift of the longitudinal modes, which takes none above the highest.", "The sums over the modes don't count as values, since they need every mode to be real. With every imaginary mode, which is 0.4% of all, taken as a real one of the same size, the sums over the zone give a mean frequency of 347 cm⁻¹, a zero-point energy of 64.6 meV per atom, and at 298 K an entropy of 22.2 and a heat capacity of 19.3 J/(K·mol of atoms). The lowest gap in the spectrum runs from 933 to 940 cm⁻¹.", "The remaining notes are on the crystal's structure and ground state.", "Without spin–orbit coupling, a wide gap in r²SCAN of an oxide of Bi is typically within about 10% of the measured edge of absorption."]}, "run_times": {"this_property": ["Our DFT code, r²SCAN single point, 196 runs: from 11 s (26 atoms, 64 k-points) to 89 s (52 atoms, 32 k-points) on 16 vCPUs (AMD EPYC), summing to 2.4 h.", "Our DFT code, r²SCAN DFPT permittivity and Born charges with their ground state (26 atoms, 24 k-points, further k-points of its own for the field's response): 36 s on 16 vCPUs (AMD EPYC).", "phonopy, phonon spectrum and thermal properties from given force constants (26 atoms): 8 s on 4 vCPUs (AMD EPYC).", "phonopy, phonon density of states from given force constants (26 atoms): 4 s on 4 vCPUs (AMD EPYC).", "phonopy, phonon dispersion from given force constants (26 atoms): 2 s on 4 vCPUs (AMD EPYC).", "Together these used 38 vCPU-hours."]}}